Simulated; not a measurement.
{"formula": "MgZrIr2", "space_group": "P4/mmm", "property": "Mössbauer parameters", "of": {"nucleus": "193Ir"}, "method": {"name": "r²SCAN", "program": "dft", "known_error": "These runs use's own PAW data, which differ from the ground state's."}, "notes": ["Spin–orbit coupling is left out, which can move the gradients at and beside Ir. In our tests it moved some heavy elements' by next to nothing, and Bi's in Bi₂Se₃ by over half."], "values": {"sites": {"Ir": {"isomer_shift_mm_per_s": 0.61, "quadrupole_splitting_mm_per_s": -2.3, "Vzz_1e21_V_per_m2": -14.9, "asymmetry": 0, "Vzz_axis": "along c (towards a neighbouring Ir)"}}}, "structure": {"cell": {"a": 3.248, "c": 6.203}, "sites": [["Mg", "1a", 0, 0, 0], ["Zr", "1b", 0, 0, 0.5], ["Ir", "2h", 0.5, 0.5, 0.2475]], "relaxed_in": "r²SCAN", "starting_structure": "a calculated one from the Open Quantum Materials Database"}, "ground_state": {"method": "r²SCAN", "program": "dft", "energy_above_hull_meV_per_atom": 42, "magnetic_order": "none"}, "notes_on_the_results": {"notes": ["The parameters are for atoms at rest. Velocities are for the γ ray of 73 keV. The splitting has the sign of eQVzz, for the ground level's tabulated quadrupole moment Q of +751 mb (Stone, IAEA, INDC(NDS)-0833, 2021).", "By Löwdin's projections in the DFT code, Ir's d orbitals hold 8.24 electrons, and dxy + dx²−y² − (dxz + dyz)/2 − dz² is −0.02, with z along the axis of Vzz. These counts move charge from anions to cations, so they compare only between sites with like neighbours, and to about 0.03 electron. A positive imbalance makes Vzz more positive, but uneven p orbitals, which aren't counted, often outweigh it.", "The isomer shift is against Ir metal, from the density at the nucleus by a straight line that is fitted to the measured shifts of 7 sites. So few sites make the known error itself unsure, and five of them are complex ions, which we calculated in salts of our own choice.", "The remaining notes are on the crystal's structure and ground state.", "The crystal lies 42 meV per atom above another structure of this formula, one from the Materials Project in space group Fm-3m."]}, "run_times": {"this_property": ["r²SCAN single point with electric field gradients (4 atoms, 14,976 k-points): 3.5 min on 4 vCPUs (Intel Xeon).", "r²SCAN single point with electric field gradients on a coarser k-mesh as a check (4 atoms, 5,832 k-points): 73 s on 4 vCPUs (Intel Xeon).", "r²SCAN single point (4 atoms, 3,150 k-points): 21 s on 4 vCPUs (Intel Xeon).", "Together these used 20 vCPU-minutes."]}}